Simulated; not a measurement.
{"step": "SiF4* → SiF3* + F*", "face": "CsCl-type RuSi(110)", "about": "Part of a network of reactions for the thermal atomic layer deposition of RuSi on itself. The slab was cut from the crystal at rev-vdW-DF2's lattice (a = 2.931 Å), and is 6.3 Å thick, with its lowest 50% of atoms held and Ru and Si outermost. In rev-vdW-DF2 it had the lowest surface energy of 8 endings of 5 low-index faces that aren't polar, each in its smallest cell, at chemical potentials midway between those of the film's equilibria with its two neighbouring solids. In rev-vdW-DF2's tests of this slab with Cl, CO and an adatom, a finer k-mesh than the energies' moved an energy of adsorption by up to 0.03 eV (1.5%), a wider cell (where the site was the same) by 0.02 eV (1.1%), and more held layers by 0.04 eV (2.2%), where the percentages are of those energies' mean size. The film is taken to be this form of the crystal, though it may grow in another, or be amorphous.", "method": "Plane-wave PAW DFT in our DFT code. rev-vdW-DF2 made the structures and vibrations, from starts that learned potentials proposed, and r²SCAN+rVV10, optB88-vdW and RPBE are single points on those structures. optB88-vdW is close kin to rev-vdW-DF2, so their agreement shows little, and RPBE has no dispersion, so it binds large fragments too weakly. A star marks what is adsorbed. Each fragment is alone in its cell on a clean face, where a film that grows is crowded and rough. Energies are electronic, with no zero-point energy unless they say so. The slab is Ru32Si32, with its lowest 32 atoms held, in a cell of 0.97 nm² by 25 Å, with a dipole correction. Its k-mesh is 2×2 shifted for structures and 3×3 for energies, which are extrapolated from a Gaussian smearing of 0.2 eV. Each energy had a search for lower electronic states. rev-vdW-DF2's also tested for a magnet, and the other methods have spin only where it found one. Wavenumbers are with the slab held still, so by the reduced mass the stretch of a bond to one of its atoms is too low, by up to about half where that atom is much the lighter. Reactants and products are each at their lowest found, and apart, from runs that aren't among those timed here. For a metal complex that any cycle doses, a whole silane, H2, O2, O3 and N2O, that is only among the forms in which it lands from the gas. Free molecules and solids were relaxed in rev-vdW-DF2 too, in cells and meshes of their own, and each method has one cutoff for them and the slab. Atoms count as bonded within 1.22 times the sum of their covalent radii plus 0.1 Å, and hollows of different stacking aren't told apart.", "search": "The learned potential PET-MAD began 18 scans and 40 guesses with the bonds half made, and refined the lowest, which it also tried at 24 other places. Another learned potential climbed from 32 copies of the lowest tops. DFT tried 3 of the lowest paths, and a lower one may exist. Moves between sites and conformers are taken to be faster than the step. One calculator jumped between all these structures, which is the likely cause of any warning on its trajectory's energy.", "known_errors": ["Against 15 barriers of small molecules on Ru, Rh, Ir and NiAl, derived from measurements (three are those of functionals that match molecular beams, one of them RPBE), the mean absolute error was 0.41 eV (46% of the mean size) in rev-vdW-DF2, 0.50 (55%) in r²SCAN+rVV10, 0.35 (39%) in optB88-vdW and 0.16 (18%) in RPBE. On average rev-vdW-DF2 put the 7 from the gas 0.56 eV (77%) too low, the 5 splittings on the surface 0.29 eV (31%) too low and the 3 recombinations 0.28 eV (22%) too high. In rev-vdW-DF2, 29 differences between them of over 0.2 eV (0.87 on average) were 58% off, and 86% had the right sign. So rev-vdW-DF2 missed our pass mark (0.2 eV and 25%, with differences under 50% off and 85% right in sign). RPBE met it. Trends between faces are barely tested. No measured case had a halogen, a precursor or a large ligand, or was on Mo or a silicide.", "A random 162 steps were searched again on PET-MAD alone, about three times as hard and from another seed. In rev-vdW-DF2 its top was over 0.1 eV lower (about 14% of a typical barrier) in 24, and that much higher in 11. Only 10 of the lower ones were converged saddles that lead to the products, and those were at most 0.5 eV lower.", "As a test of the program alone, VASP made r²SCAN+rVV10 single points on the same structures for 1099 steps of smaller fragments without spin. Its barriers differed from our DFT code's by a mean 0.004 eV (0.6% of their mean size), and by at most 0.03."], "outcome": "The top is a saddle that was converged on DFT's forces, with a negative curvature along its mode. DFT relaxations from its two sides gave the structures before and after it. Those could stop at 0.05 eV/Å, so either may be a shelf and no true minimum. It's the highest point of a path of several stages, not all of which DFT followed.", "top_above_the_reactants_eV": {"rev-vdW-DF2": 0.87, "r²SCAN+rVV10": 0.93, "optB88-vdW": 0.89, "RPBE": 1.3, "range": "0.43 eV, 43% of their mean size (0.06 eV without RPBE)"}, "top_above_the_free_molecule_eV": {"rev-vdW-DF2": 0.67, "r²SCAN+rVV10": 0.66, "optB88-vdW": 0.61, "RPBE": 1.4, "range": "0.79 eV, 95% of their mean size (0.06 eV without RPBE)", "signs": "agree"}, "reaction_energy_eV": {"rev-vdW-DF2": -0.3, "r²SCAN+rVV10": -0.22, "optB88-vdW": -0.38, "RPBE": -0.06, "range": "0.32 eV, 133% of their mean size (0.16 eV without RPBE)", "signs": "agree"}, "rates": {"about": "By transition-state theory, at kT/h over the highest in free energy of the top and the two sides, with no tunnelling, diffusion or count of equivalent paths. Where two fragments meet, a constant is per site, and is to be multiplied by both coverages. The adsorbate's atoms vibrate harmonically on a rigid slab, with imaginary modes and those under 50 cm⁻¹ raised to that, which understates the entropy of what is loosely bound.", "°C": [200, 300, 400], "forward": {"rev-vdW-DF2_zero_point_change_to_the_top_eV": -0.05, "rev-vdW-DF2_prefactor_over_the_top_at_300_°C_per_s": "3.4e+11", "log10_rate_constant_per_s": {"rev-vdW-DF2": [2.7, 4.3, 5.4], "r²SCAN+rVV10": [2.1, 3.8, 4.9], "optB88-vdW": [2.5, 4.1, 5.3], "RPBE": [-1.8, 0.5, 2.2], "range": [4.5, 3.8, 3.2], "range_without_RPBE": [0.6, 0.5, 0.5]}}, "backward": {"rev-vdW-DF2_zero_point_change_to_the_top_eV": -0.01, "rev-vdW-DF2_prefactor_over_the_top_at_300_°C_per_s": "1.6e+12", "log10_rate_constant_per_s": {"rev-vdW-DF2": [-0.1, 2.0, 3.6], "r²SCAN+rVV10": [0.0, 2.2, 3.7], "optB88-vdW": [-1.2, 1.1, 2.8], "RPBE": [-2.2, 0.3, 2.1], "range": [2.2, 1.9, 1.6], "range_without_RPBE": [1.2, 1.1, 0.9]}}, "from_the_gas": {"about": "Of an ideal gas that is trapped at every collision, and then either leaves or takes this step, on 15 sites a nm².", "collisions_per_site_and_s_at_10_Pa": [7900.0, 7200.0, 6600.0], "log10_chance_per_collision": {"rev-vdW-DF2": [-10.4, -9.0, -8.0], "r²SCAN+rVV10": [-10.3, -9.0, -8.0], "optB88-vdW": [-9.8, -8.5, -7.6], "RPBE": [-18.2, -15.4, -13.5], "range": [8.4, 6.9, 5.9], "range_without_RPBE": [0.6, 0.5, 0.4]}}}, "in_rev-vdW-DF2": {"apart": {"SiF4*": "no bond to the slab", "F*": "F to 1 Si", "SiF3*": "Si to 1 Ru"}, "along_the_path": {"before": {"eV_against_the_top_on_the_structures_mesh": -0.02, "parting_Si2–F5_Å": 1.84, "bonded": "Si to 1 Ru; F to 1 Ru"}, "top": {"eV_against_the_top_on_the_structures_mesh": 0.0, "parting_Si2–F5_Å": 2.13, "bonded": "Si to 1 Ru; F to 1 Ru"}, "after": {"eV_against_the_top_on_the_structures_mesh": -0.17, "parting_Si2–F5_Å": 3.16, "bonded": "Si to 1 Ru; F to 1 Ru"}}, "at_the_top": {"bonds_to_the_slab_Å": {"Si2–Ru(s)": [2.48], "F5–Ru(s)": [2.08]}, "own_bonds_Å": {"F1–Si2": 1.61, "Si2–F3": 1.61, "Si2–F4": 1.65, "Si2–F5": 2.13}, "bader_charge_e": -0.63, "bader_charges_e": {"F1": -0.84, "Si2": 2.63, "F3": -0.85, "F4": -0.86, "F5": -0.7}, "work_function_eV": {"clean": 5.14, "with_it": 6.41}, "d_band_centre_of_the_bonded_atoms_when_clean_eV": -1.33, "largest_move_of_a_slab_atom_Å": 0.08, "wavenumbers_cm-1": "120i 34 63 72 106 150 168 266 287 331 418 442 709 782 890", "structure_Å": "F1 0.00 0.00 3.15; Si2 -0.87 1.11 2.37; F3 -2.20 1.56 3.14; F4 0.06 2.42 2.72; F5 -2.08 -0.60 1.96; Ru(s) -0.67 1.38 -0.09; Ru(s) -2.32 -0.97 -0.07"}}, "notes": ["SiF4* is taken as it lands from the gas, with no full bond from its Si to the slab. A form with one may be much lower, and may be the one in which it lands on another face."], "run_times": ["a search for a fragment's poses with the learned potential PET-MAD (69 atoms): 775 s on 16 vCPUs (Intel Xeon).", "a search for a step's saddles with the learned potential PET-MAD (69 atoms): 1,242 s on 16 vCPUs (AMD EPYC).", "rev-vdW-DF2 search for a saddle and its ends in our DFT code, with the learned potential PET-MAD choosing the steps, 2 runs (69 atoms): 160 to 710 s each on 16 vCPUs (AMD EPYC, Intel Xeon).", "rev-vdW-DF2 relaxation of a slab in our DFT code (64 atoms): 22 s on 16 vCPUs (AMD EPYC).", "rev-vdW-DF2 single point on a slab in our DFT code, with a search for lower electronic states, 3 runs (64 to 69 atoms): 13 to 172 s each on 16 vCPUs (AMD EPYC).", "r²SCAN+rVV10 single point on a slab in our DFT code, with a search for lower electronic states, 2 runs (64 to 69 atoms): 79 to 126 s each on 16 vCPUs (AMD EPYC, Intel Xeon).", "optB88-vdW single point on a slab in our DFT code, with a search for lower electronic states, 2 runs (64 to 69 atoms): 22 to 114 s each on 16 vCPUs (AMD EPYC, Intel Xeon).", "RPBE single point on a slab in our DFT code, with a search for lower electronic states, 2 runs (64 to 69 atoms): 19 to 48 s each on 16 vCPUs (AMD EPYC, Intel Xeon).", "searches for saddles and their ends with a learned potential, and not DFT (69 atoms): 44 s on one shared H100.", "rev-vdW-DF2 force constants of an adsorbate by finite differences in our DFT code (69 atoms): 391 s on 16 vCPUs (Intel Xeon)."]}